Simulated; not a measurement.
{"formula": "Hf2Fe", "space_group": "I4/mcm", "property": "Bader charges", "method": {"name": "r²SCAN, with Bader's analysis of the density", "program": "our DFT code", "known_error": "In our tests on over 100 crystals, our DFT code's and VASP's mean charges of an element differed by 0.01 e in the median, and by about 0.3 e at most, in perchlorates, where our DFT code's match a calculation with all the electrons."}, "notes": ["A Bader charge is not an oxidation state: in a salt it's usually smaller, and in an alloy it also counts how the atoms share the space.", "Our own script averages the atoms' charges, and gives any maximum of the density on a bond between two like atoms of a non-metal or metalloid to those atoms.", "Electrons between the atoms, as in an electride, count as an atom's unless the density has a maximum there.", "The values leave out spin–orbit coupling.", "The remaining notes are on the crystal's structure and ground state.", "r²SCAN puts the magnetic metals Cr, Fe and Co too low in energy beside many of their compounds, so one that has been made can seem unstable, most of all where that element is among its competing phases.", "r²SCAN can give a metal moments that are too large, or that the real one lacks, and can choose the wrong order."], "caution": "The crystal's structure or ground state is in some doubt; see the notes after the results.", "structure": {"cell": {"a": 6.187, "c": 5.675}, "sites": [["Hf", "8h", 0.1783, 0.6783, 0], ["Fe", "4a", 0, 0, 0.25]], "relaxed_in": "r²SCAN", "starting_structure": "a calculated one from the Alexandria database"}, "values": {"mean_charges_e": {"Hf": 0.91, "Fe": -1.83}, "mean_basin_volumes_Å3": {"Hf": 17.4, "Fe": 19.5}}, "ground_state": {"method": "r²SCAN", "program": "our DFT code", "energy_above_hull_meV_per_atom": 125, "magnetic_order": "antiferromagnetic", "kind_of_order_is_decided_in_this_method": false}, "notes_on_the_results": {"notes": ["The remaining notes are on the crystal's structure and ground state.", "Another structure of this formula, a measured one (COD 1525330) in space group Fd-3m, lies 44 meV per atom below the crystal.", "The magnetic order is undecided, since the lowest states are too close to rank with confidence."]}, "run_times": {"this_property": ["Our DFT code, r²SCAN single point with Bader charges (6 atoms, 768 k-points, spin-polarised): 2.2 min on 4 vCPUs (AMD EPYC)."]}}